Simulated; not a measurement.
{"formula": "HfPtZn2", "space_group": "Cmcm", "property": "plasma frequency and Fermi velocity", "method": {"name": "r²SCAN", "program": "The DFT code and BoltzTraP2 26.3.1", "known_error": "In our tests on 28 metals, its plasma frequencies missed the measured ones by 13% in the median and were mostly too high, most of all in the magnets Fe and FeSn, at 1.7 and 2.6 times the measured."}, "notes": ["BoltzTraP2 interpolated the bands from 654 irreducible k-points. The sums over the Fermi surface are at 300 K, without spin–orbit coupling. The plasma frequency is Drude's, unscreened. All electrons are taken to have one mean free path λ, which isn't calculated. Correlations that make electrons heavier are left out."], "values": {"plasma_frequency_eV": 4.08, "rms_fermi_velocity_1e5_m_per_s": 6.22, "resistivity_times_mean_free_path_1e-16_ohm_m2": 19.7, "lowest_plasma_frequency_eV": 3.44, "highest_plasma_frequency_eV": 4.52, "resistivity_times_mean_free_path_along_best_axis_1e-16_ohm_m2": 17.1, "resistivity_times_mean_free_path_along_worst_axis_1e-16_ohm_m2": 25.4}, "structure": {"cell": {"a": 5.569, "b": 11.038, "c": 4.213}, "sites": [["Hf", "4c", 0, 0.2084, 0.25], ["Pt", "4c", 0, 0.6404, 0.25], ["Zn", "8g", 0.234, 0.9377, 0.25]], "relaxed_in": "r²SCAN", "starting_structure": "a calculated one from the Open Quantum Materials Database"}, "ground_state": {"method": "r²SCAN", "program": "dft", "energy_above_hull_meV_per_atom": 18, "magnetic_order": "none"}, "notes_on_the_results": {"notes": ["The plasma frequency is 4.52 eV along b, 4.20 along c and 3.44 along a, with a root mean square of 4.08. On their own k-mesh, these sums have 0.27 states per eV and atom at the Fermi level.", "The resistivity times λ is 17.1 × 10⁻¹⁶ Ω m² along b, 18.4 along c and 25.4 along a, with a harmonic mean of 19.7."]}, "run_times": {"this_property": ["r²SCAN single point with band energies (8 atoms, 360 k-points, bands at 106 k-points): 24 s on 4 vCPUs (AMD EPYC).", "r²SCAN single point with band energies, 4 runs (8 atoms, 360 k-points): from 12 s (bands at 266 k-points) to 17 s (bands at 654 k-points) on 16 vCPUs (AMD EPYC), summing to 57 s.", "BoltzTraP2, band interpolation and Boltzmann transport, 3 runs (8 atoms, 5 bands): from 9 s (106 irreducible k-points) to 13 s (654 irreducible k-points) on 4 vCPUs (AMD EPYC), summing to 33 s.", "Together these used 19 vCPU-minutes."]}}